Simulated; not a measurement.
{"formula": "Sb6O7(SO4)2", "space_group": "Ccc2", "property": "piezoelectric response", "method": {"name": "r²SCAN, from the Berry phases and stresses of strained cells, the Born charges and the vibrations at Γ, at 0 K", "program": "dft", "known_error": "In our tests of r²SCAN on three crystals like wurtzite, d₃₃ was 2 to 20% from the measured one, and a soft crystal's coefficients, or those whose electrons' and atoms' parts largely cancel, can be much further off."}, "notes": ["The coefficients are the independent ones of one domain, in Voigt's notation, with x along a and y in the plane of a and b. e is for a held strain, and d for a free crystal. Both change sign in the inverted crystal.", "The values leave out spin–orbit coupling.", "The remaining notes are on the crystal's structure and ground state.", "The gap in r²SCAN is typically 20 to 30% too narrow, by our tests."], "structure": {"cell": {"a": 12.192, "b": 18.908, "c": 5.911}, "sites": [["Sb", "8d", 0.0905, 0.2084, 0], ["Sb", "8d", 0.1081, 0.0663, 0.366], ["Sb", "8d", 0.1901, 0.4343, 0.9782], ["O", "4a", 0, 0, 0.225], ["O", "8d", 0.0075, 0.1656, 0.2669], ["O", "8d", 0.0566, 0.2863, 0.5877], ["O", "8d", 0.077, 0.414, 0.5368], ["O", "8d", 0.1531, 0.1025, 0.046], ["O", "8d", 0.1906, 0.332, 0.3209], ["O", "8d", 0.2175, 0.3463, 0.7245], ["O", "8d", 0.24, 0.0012, 0.2562], ["S", "8d", 0.1328, 0.3458, 0.5343]], "relaxed_in": "r²SCAN", "starting_structure": "a measured one from the Crystallography Open Database"}, "values": {"largest_longitudinal_e_C_per_m2": 1.54, "largest_longitudinal_d_pC_per_N": 20.6, "largest_shear_d_pC_per_N": 28.6, "size_of_hydrostatic_d_pC_per_N": 24.2, "largest_longitudinal_g_mV_m_per_N": 85.7, "largest_thickness_coupling_k2_percent": 14.3, "largest_shear_thickness_coupling_k2_percent": 7.5, "largest_clamped_film_e31f_C_per_m2": 0.62, "largest_harvesting_figure_GPa": 2.0, "e_C_per_m2": {"e15": -0.38, "e24": -0.83, "e31": -0.54, "e32": -1.11, "e33": -1.44}, "d_pC_per_N": {"d15": -16.9, "d24": -28.6, "d31": 5.4, "d32": -13.8, "d33": -15.8}, "elastic_constants_GPa": {"C11": 61.5, "C12": 33.5, "C13": 25.7, "C22": 63.4, "C23": 26.3, "C33": 76.8, "C44": 29.0, "C55": 22.7, "C66": 33.8}}, "ground_state": {"method": "r²SCAN", "program": "dft", "energy_above_hull_meV_per_atom": 0, "magnetic_order": "none"}, "notes_on_the_results": {"notes": ["The longitudinal e is largest in size along (x, y, z) = (0.00, 0.55, 0.83), at −1.54 C/m². Of that, +0.20 comes from the electrons with the atoms held, and −1.74 from the atoms' shifts.", "A plate's most nearly longitudinal thickness vibration has a coupling k² of up to 14.3%, with the plate's normal along c. Along it, the static permittivity with the cell held is 18.2, and the stiffness against stretching is 77 GPa. A shear thickness vibration's k² is up to 7.5%, with the normal along b. Its motion is along (x, y, z) = (0.00, 0.00, 1.00), with an e of 0.83 C/m² in size and a stiffness at zero field of 29.0 GPa. The static permittivity along that normal is 33.2.", "In a film that its substrate holds in the plane, the transverse coefficient e₃₁,f, which is the charge on its faces for a stretch in the plane, is up to 0.62 C/m² in size, with the film's normal along c. With that normal, e₃₁,f is −0.62 C/m² for a stretch along (x, y, z) = (0.00, 1.00, 0.00), against −0.06 for one across that. Of the −0.62, −0.05 comes from the electrons with the atoms held, and −0.57 from the atoms' shifts. The harvesting figure e₃₁,f²/ε is up to 2.0 GPa, with the normal along c, where the film's relative permittivity is 21.3.", "In size, the largest longitudinal d is 20.6 pC/N, along (x, y, z) = (0.00, 0.69, 0.73). The largest voltage coefficient g of a plate with electrodes on its faces, which is d over the free crystal's permittivity, both along its normal, is 85.7 mV m/N, along (x, y, z) = (0.00, 0.49, 0.87). The largest shear coefficient of any cut is 28.6 pC/N in size, with the field along b, and the shear in a plane that contains the field. The hydrostatic coefficient, which is the polarisation that an equal pressure on all sides gives, is 24.2 pC/N in size. For a field along the polar axis, in whichever sense gives the larger result, the least of the three principal strain coefficients is −5.4 pC/N."]}, "run_times": {"this_property": ["r²SCAN DFPT Γ-point phonons, permittivity and Born charges with their ground state (46 atoms, 16 k-points, further k-points of its own for the field's response): 2.5 min on 16 vCPUs (AMD EPYC).", "r²SCAN single point with Berry-phase polarisation, 7 runs (46 atoms, 45 k-points): 14 to 31 s each on 16 vCPUs (AMD EPYC), summing to 2.4 min.", "Together these used 78 vCPU-minutes."]}}